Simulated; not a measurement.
{"title": "Later ligand exchange, on hydroxylated monoclinic HfO₂(-111), with 2.3 terminal OH and 2.3 bridging OH per nm²: first GaMe₃ binds at O–H and loses Me as CH₄; and in this step the grafted group loses Me as CH₄ to another O–H", "sort": "later ligand exchange", "process": "Steps of this sort occur in a precursor's half-cycle of atomic layer deposition. These molecules and this surface are one of many combinations that were calculated for comparison, and need not be a working process.", "equation": "O–H* + O–GaMe₂* → (O)₂GaMe* + CH₄", "notation": "A star marks what is bound to the surface. The atoms before a grafted atom count the surface's hydrogens that its ligands have taken, and it may be bonded to more. Me is methyl.", "surface": "hydroxylated monoclinic HfO₂(-111), with 2.3 terminal OH and 2.3 bridging OH per nm², carrying the product of O–H* + GaMe₃ → O–GaMe₂* + CH₄. Its Ga atom is bonded to one O and one OH of the face's own", "molecules": ["GaMe₃, trimethylgallium (TMGa)", "CH₄, methane"], "series": [{"series": "on several surfaces: first GaMe₃ binds at X–H and loses Me as CH₄; and in this step the grafted group loses Me as CH₄ to another X–H", "what_changes": "the surface", "here": "hydroxylated monoclinic HfO₂(-111), with 2.3 terminal OH and 2.3 bridging OH per nm²"}, {"series": "on hydroxylated monoclinic HfO₂(-111), with 2.3 terminal OH and 2.3 bridging OH per nm²: first MMe₃ binds at O–H and loses Me as CH₄; and in this step the grafted group loses Me as CH₄ to another O–H", "what_changes": "the central atom M", "here": "Ga"}, {"series": "on hydroxylated monoclinic HfO₂(-111), with 2.3 terminal OH and 2.3 bridging OH per nm²: GaMe₃ loses one Me after another, the first as it arrives from the gas", "what_changes": "the number of ligands already lost", "here": 1}], "method": {"slab": "The slab was cut from the bulk crystal, with 3 trilayers, of which the lowest is held. Water was split on it, at places that were sought with the learned potential PET-MAD and ranked in r²SCAN+rVV10. Its back has the same ending, which is held too. The cell has r²SCAN+rVV10's own lattice constants. A terminal OH can lean over to bridge two Hf at almost no change of energy, so an adsorbate can move it. On the like face of ZrO₂ every OH is bridging. For this record DFT relaxed all but the 45 held atoms of the slab's 134 (GaHf₃₆C₂H₁₇O₇₈), in a periodic cell of 11.87 by 12.09 Å at 114° (1.31 nm²) that is 27.5 Å high. Any DFT that went into making the slab beforehand, as for its lattice constants, was done in our DFT code, another plane-wave PAW code.", "dft": "Plane-wave PAW DFT in VASP 6.6.1, with a cutoff of 500 eV, the Γ point alone, Gaussian smearing of 0.01 eV and a dipole correction. Each gas is one molecule in a box, at the same cutoff. The PAW datasets are VASP's C_GW_new, Ga_d, H_GW, Hf_sv_GW and O_GW_new, whose projectors are applied in real space on slabs. Structures were converged on r²SCAN+rVV10's own forces, to 0.03 eV/Å unless a doubt says otherwise, by our optimiser, in which a learned potential only chooses the next point. Each energy is then a single point from a fresh start, with its total moment held at a whole number. Where a closed shell on a slab had orbitals that polarise easily, or a narrow gap, a start with opposed moments was tried too, and a triplet if that won, if the gap was narrow or, in r²SCAN+rVV10, if one atom had filled and empty levels close together. A molecule with a small gap was tried at other total moments. Other methods began from r²SCAN+rVV10's moments, and on a slab kept an open shell's total. The lowest state is given, and that search can miss a lower one. The values in HSE06-D3(BJ), rev-vdW-DF2 and RPBE are such single points on r²SCAN+rVV10's structures, and not those methods' own minima or saddles. RPBE has no dispersion term, so can put a state that dispersion binds, as it does a large adsorbed molecule, far too high. Short launches in RPBE start each run, seed its spins, and print the charges of r²SCAN+rVV10's orbitals, which they then hold still. Their energies and forces, of which VASP can warn, aren't used.", "search": "Paths were searched with the potential PET-MAD (PET-MAD-S 1.6, learned from r²SCAN without spin), with D3(BJ) added. From 2 choices of reacting atoms it relaxed 203 poses with the bonds half made, tried to climb from 15 of them to saddles, and drove the bonds from 20 other starts, and found 35 paths, repeats included. A second learned potential made 140 further searches for saddles. The path that is given began as the second potential's proposal. 5 of the lowest paths were then tried in DFT. The record gives one that runs downhill from the gas if there is one, and otherwise the lowest, preferring those without side reactions. Each saddle has a negative curvature in DFT, and was followed down on both sides. A lower path, or another reaction altogether, may exist.", "zero_point_terms": "They are harmonic, from the vibrations of 13 atoms at and around the reacting bonds, with all the others held. Each is for r²SCAN+rVV10's own states, and needn't suit a method whose value is between others. DFT's are from central differences of 0.03 Å, which soften the turning of an X–H, so that a free H₂'s or HF's reads up to about 200i cm⁻¹. "}, "known_errors": ["This sort of step missed our check against measurements. Against 4 measured apparent activation energies, of silanes with silica's OH and of water with Al–CH₃, with zero-point terms added, r²SCAN+rVV10 was off by 0.27 eV on average (31% of their mean size), and too low in 2. On the same structures the error was 0.26 eV (30%) in HSE06-D3(BJ), 0.28 eV (33%) in rev-vdW-DF2, 0.48 eV (56%) in RPBE. Of 5 differences over 0.3 eV between those cases, r²SCAN+rVV10 had the right sign in 3, and was off by 0.45 eV (55%) on average. One reference was measured in supercritical CO₂, and one is our slope through two measured rates. No barrier of a metal precursor, or on a nitride, was checked. As a rough test of energies, one molecule's ligand exchanges in r²SCAN+rVV10 released this share of a whole cycle's measured heat, which includes the film's condensation: 72% for Al₂O₃. These checks, and any counts of repeated searches, are from calculations in our DFT code, another code. On our DFT code's structures for 81 cases, VASP's barriers and energies differed from that code's by a mean 0.016 eV in r²SCAN+rVV10 (1.4% of their mean size), by 0.009 eV or less in HSE06-D3(BJ) and RPBE (under 1%), and by 0.031 eV in rev-vdW-DF2 (3%). In the 38 quickest of 64 cases that were repeated whole, r²SCAN+rVV10's values differed by a median 0.013 eV (1%). But three of those searches ended with another path or site, and had values up to fourfold, or 1.5 eV, apart.", "In 97 random steps of this kind, searched with one potential, a second search with twice the tries found a path more than 0.1 eV lower, or one with no barrier, in 16, where barriers averaged 0.9 eV. Three slower ones hadn't ended, and neither search can find a mechanism that wasn't among its routes.", "In our DFT code, a finer k-mesh moved barriers and reaction energies by under 0.01 eV on average (under 1%), and by 0.17 eV at most.", "Energies are electronic ones, extrapolated to no smearing, with no zero-point, thermal or entropy terms and no spin–orbit coupling. They hold for this slab and coverage, and the slab's size wasn't varied for this case."], "reacting_bonds": {"site_and_mechanism": "at an OH bonded to one Ga and one Hf, with that group's own hydrogen", "bonds_to_form": ["H124–C131"], "bonds_to_break": ["O121–H124", "Ga126–C131"]}, "outcome": "One saddle was found on the path.", "values": [{"quantity": "barrier", "definition": "The energy of the saddle less that of the surface before the step. The path itself starts 0.22 eV above the latter, and no barrier between those two was calculated.", "eV": {"r²SCAN+rVV10": 1.65, "HSE06-D3(BJ)": 1.71, "rev-vdW-DF2": 1.55, "RPBE": 1.54}, "agreement": "The slab's 3 methods with dispersion span 0.16 eV, or 10% of r²SCAN+rVV10's value.", "zero_point_term_to_add_eV": {"r²SCAN+rVV10": -0.13}}, {"quantity": "reverse barrier", "definition": "The energy of the saddle less that of the path's end.", "eV": {"r²SCAN+rVV10": 1.27, "HSE06-D3(BJ)": 1.3, "rev-vdW-DF2": 1.29, "RPBE": 1.4}, "agreement": "The slab's 3 methods with dispersion span 0.03 eV, or 2% of r²SCAN+rVV10's value.", "zero_point_term_to_add_eV": {"r²SCAN+rVV10": -0.11}}, {"quantity": "reaction energy", "definition": "The energy of the products apart less that of the surface before the step. It's negative where the step releases energy. The surface after was relaxed from this path's end, and may not be in its lowest form.", "eV": {"r²SCAN+rVV10": 0.65, "HSE06-D3(BJ)": 0.7, "rev-vdW-DF2": 0.47, "RPBE": 0.01}, "agreement": "The slab's 3 methods with dispersion agree on the sign, and span 0.23 eV, or 35% of r²SCAN+rVV10's value.", "zero_point_term_to_add_eV": {"r²SCAN+rVV10": -0.04}}, {"quantity": "reaction energy before anything leaves", "definition": "The energy of the path's end less that of the surface before the step.", "eV": {"r²SCAN+rVV10": 0.37, "HSE06-D3(BJ)": 0.41, "rev-vdW-DF2": 0.27, "RPBE": 0.14}, "agreement": "The slab's 3 methods with dispersion agree on the sign, and span 0.14 eV, or 38% of r²SCAN+rVV10's value. RPBE, without dispersion, has the same sign as r²SCAN+rVV10.", "zero_point_term_to_add_eV": {"r²SCAN+rVV10": -0.02}}, {"quantity": "desorption energy of what leaves", "definition": "The energy of the products apart less that of the path's end. It includes the surface's relaxation afterwards, and no barrier to it was searched for.", "eV": {"r²SCAN+rVV10": 0.28, "HSE06-D3(BJ)": 0.28, "rev-vdW-DF2": 0.21, "RPBE": -0.13}, "agreement": "The slab's 3 methods with dispersion agree on the sign, and span 0.07 eV, or 25% of r²SCAN+rVV10's value. RPBE, without dispersion, has the opposite sign to r²SCAN+rVV10.", "zero_point_term_to_add_eV": {"r²SCAN+rVV10": -0.03}}], "rate_constants": {"about": "log₁₀ of rates in s⁻¹ over one saddle at one site, by harmonic transition-state theory. Each takes its method's energies, and r²SCAN+rVV10's quantum vibrations of the atoms that the zero-point terms cover, with those under 50 cm⁻¹ raised to that. The spread is that of the methods with dispersion. It isn't the whole error, since tunnelling, other paths, anharmonic motion and the other atoms' entropy are left out. None is given where a barrier is too low for the theory, or from a molecule that the method binds by under 3kT. They haven't been checked against measurements, and aren't rates of growth or etching.", "tables": [{"of": "From the surface before the step over the saddle.", "rates": [{"celsius": 100, "log10_per_second": {"r²SCAN+rVV10": -7.6, "HSE06-D3(BJ)": -8.4, "rev-vdW-DF2": -6.4, "RPBE": -6.2}, "spread_in_decades": 2.0}, {"celsius": 200, "log10_per_second": {"r²SCAN+rVV10": -3.2, "HSE06-D3(BJ)": -3.9, "rev-vdW-DF2": -2.2, "RPBE": -2.1}, "spread_in_decades": 1.7}, {"celsius": 300, "log10_per_second": {"r²SCAN+rVV10": -0.4, "HSE06-D3(BJ)": -0.9, "rev-vdW-DF2": 0.4, "RPBE": 0.5}, "spread_in_decades": 1.3}, {"celsius": 400, "log10_per_second": {"r²SCAN+rVV10": 1.6, "HSE06-D3(BJ)": 1.2, "rev-vdW-DF2": 2.3, "RPBE": 2.4}, "spread_in_decades": 1.1}]}, {"of": "Backwards from the path's end over the saddle. The molecule can desorb instead, so this doesn't rank gases by how readily they react.", "rates": [{"celsius": 100, "log10_per_second": {"r²SCAN+rVV10": -4.4, "HSE06-D3(BJ)": -4.7, "rev-vdW-DF2": -4.5, "RPBE": null}, "spread_in_decades": 0.3}, {"celsius": 200, "log10_per_second": {"r²SCAN+rVV10": -1.1, "HSE06-D3(BJ)": -1.4, "rev-vdW-DF2": -1.2, "RPBE": null}, "spread_in_decades": 0.3}, {"celsius": 300, "log10_per_second": {"r²SCAN+rVV10": 1.0, "HSE06-D3(BJ)": 0.8, "rev-vdW-DF2": 0.9, "RPBE": null}, "spread_in_decades": 0.2}, {"celsius": 400, "log10_per_second": {"r²SCAN+rVV10": 2.5, "HSE06-D3(BJ)": 2.3, "rev-vdW-DF2": 2.4, "RPBE": null}, "spread_in_decades": 0.2}]}]}, "notes": ["A separate search over sites and conformers found no product of this equation alone that lies more than 0.05 eV below this path's.", "HSE06-D3(BJ)'s exact exchange is on VASP's coarser grid (PRECFOCK = Fast). "], "states": {"about": "All of these are r²SCAN+rVV10's, unless a key names another method. An atom's number is its place in the cell, and a bonded neighbour is any atom within about 1.3 times the sum of the covalent radii, which at a saddle can be a mere contact. Energies count from the surface before the step, with any arriving gas far away. An imaginary wavenumber is from DFT's curvature along a direction that the optimiser's model gave, so its size is roughly a lower limit. Stiff vibrations are the harmonic ones above 1300 cm⁻¹, of the atoms around the reacting bonds alone. A slab's gap and edges are those of the whole thin slab at its k-points, surface states and underside included, so they aren't the material's own. Where a molecule has no bound empty level, its LUMO is a state of its box. The dipole is the whole cell's, and is positive where its positive end is on top. Bader's charges are from VASP's smooth valence density, in basins that critic2 found, and in tests lay up to 0.23 e from those of our DFT code (about 6% of Si's, and 10% of H's). ", "in_order": [{"state": "the surface before the step", "is": "a minimum", "energy_eV": 0.0, "lengths_Å": {"H124–C131": 3.91, "O121–H124": 0.97, "Ga126–C131": 1.98}, "bonded_neighbours_Å": {"O121": "H124 0.97, Ga126 1.98, Hf98 2.13", "H124": "O121 0.97", "Ga126": "O116 1.91, O121 1.98, C127 1.95, C131 1.98", "C131": "H134 1.09, H133 1.09, H132 1.10, Ga126 1.98"}, "bader_charges_e": {"O121": -1.31, "H124": 0.64, "Ga126": 1.51, "C131": -0.38}, "gap_eV": {"r²SCAN+rVV10": 4.5, "HSE06-D3(BJ)": 5.44}, "band_edges_from_the_vacuum_eV": {"r²SCAN+rVV10": {"highest_filled": -6.58, "lowest_empty": -2.08}, "HSE06-D3(BJ)": {"highest_filled": -7.17, "lowest_empty": -1.73}}, "dipole_e_Å": 0.08}, {"state": "the path's start", "is": "a minimum", "energy_eV": 0.22, "lengths_Å": {"H124–C131": 2.85, "O121–H124": 0.96, "Ga126–C131": 1.97}}, {"state": "the saddle", "is": "a saddle", "energy_eV": 1.65, "lengths_Å": {"H124–C131": 1.41, "O121–H124": 1.28, "Ga126–C131": 2.23}, "angles_deg": {"O121–H124–C131": 160, "Ga126–C131–H124": 54}, "imaginary_wavenumber_per_cm": 1412, "bonded_neighbours_Å": {"O121": "Ga126 1.90, Hf98 2.02", "H124": "Ga126 1.82", "Ga126": "H124 1.82, O116 1.86, O121 1.90, C127 1.93, C131 2.23", "C131": "H132 1.09, H133 1.10, H134 1.10, Ga126 2.23"}, "bader_charges_e": {"O121": -1.25, "H124": 0.42, "Ga126": 1.59, "C131": -0.4}, "gap_eV": {"r²SCAN+rVV10": 4.22, "HSE06-D3(BJ)": 5.21}, "dipole_e_Å": 0.21}, {"state": "the path's end", "is": "a minimum", "energy_eV": 0.37, "lengths_Å": {"H124–C131": 1.09, "O121–H124": 3.41, "Ga126–C131": 3.53}, "bonded_neighbours_Å": {"O121": "Ga126 1.77, Hf98 1.99", "H124": "C131 1.09", "Ga126": "O121 1.77, O116 1.85, C127 1.93", "C131": "H132 1.09, H133 1.09, H124 1.09, H134 1.09"}, "bader_charges_e": {"O121": -1.24, "H124": 0.02, "Ga126": 1.58, "C131": -0.06}, "gap_eV": {"r²SCAN+rVV10": 4.53, "HSE06-D3(BJ)": 5.61}, "dipole_e_Å": 0.31}, {"state": "the surface after the step", "is": "a minimum", "stiff_vibrations_per_cm": [1442, 1444, 3040, 3131, 3142], "bonded_neighbours_Å": {"O121": "Ga126 1.77, Hf98 1.98", "Ga126": "O121 1.77, O116 1.85, C127 1.93"}, "bader_charges_e": {"O121": -1.24, "Ga126": 1.58}, "gap_eV": {"r²SCAN+rVV10": 4.44, "HSE06-D3(BJ)": 5.51}, "band_edges_from_the_vacuum_eV": {"r²SCAN+rVV10": {"highest_filled": -6.39, "lowest_empty": -1.95}, "HSE06-D3(BJ)": {"highest_filled": -7.12, "lowest_empty": -1.61}}, "dipole_e_Å": 0.21}, {"state": "the leaving gas", "is": "a molecule of CH₄", "lengths_Å": {"H124–C131": 1.09}, "bonded_neighbours_Å": {"H124": "C131 1.09", "C131": "H132 1.09, H134 1.09, H124 1.09, H133 1.09"}, "bader_charges_e": {"H124": 0.01, "C131": 0.03}, "homo_lumo_gap_eV": {"r²SCAN+rVV10": 9.67, "HSE06-D3(BJ)": 10.15}}]}, "structures": {"about": "Positions in Å of the reacting groups and the atoms that hold them, with the vacuum along +z. The slab is periodic in its plane, so two bonded atoms may be printed a cell apart. The minima and saddles are r²SCAN+rVV10's.", "the path's start": "Hf98 7.60 1.94 14.75; O116 6.05 -0.96 16.05; O121 7.33 1.67 16.85; H124 6.74 2.35 17.20; Ga126 6.64 -0.05 17.64; C127 8.19 -0.91 18.47; C131 4.96 0.54 18.48; H132 5.15 1.24 19.30; H133 4.27 1.05 17.79; H134 4.42 -0.31 18.90", "the saddle": "Hf98 7.59 1.94 14.82; O116 6.02 -0.99 16.08; O121 7.39 1.57 16.79; H124 6.32 1.57 17.47; Ga126 6.92 -0.15 17.47; C127 7.96 -1.13 18.76; C131 5.29 1.12 18.32; H132 5.50 1.70 19.22; H133 4.44 1.55 17.79; H134 4.92 0.14 18.68", "the path's end": "Hf98 7.59 1.93 14.84; O116 6.02 -1.01 16.07; O121 7.42 1.45 16.76; H124 4.31 0.81 18.02; Ga126 7.08 -0.18 17.34; C127 7.48 -1.07 19.00; C131 3.69 -0.03 18.33; H132 3.85 -0.22 19.39; H133 2.65 0.22 18.15; H134 3.96 -0.94 17.78"}, "run_times": ["search for the lowest product with the learned potential PET-MAD and D3(BJ), 2 runs (134 to 139 atoms): 393 to 604 s each on 16 vCPUs (AMD EPYC).", "first guesses at the step's saddles with the learned potential PET-MAD and D3(BJ), 2 runs (134 to 139 atoms): 605 to 758 s each on 16 vCPUs (AMD EPYC).", "relaxations with a learned potential, and not DFT, 2 runs (129 to 134 atoms): 10 to 67 s each on one shared H100.", "checks of the proposed structures with the learned potential PET-MAD and D3(BJ), 3 runs (134 to 139 atoms): 83 to 164 s each on 8 vCPUs (AMD EPYC).", "r²SCAN+rVV10 relaxation in VASP, with the learned potential PET-MAD choosing the steps, 10 runs (126 to 134 atoms): 699 to 1,296 s each on 32 vCPUs (AMD EPYC, Intel Xeon).", "r²SCAN+rVV10 single point in VASP, after a rough start in RPBE, 13 runs (126 to 134 atoms): 401 to 674 s each on 32 vCPUs (AMD EPYC, Intel Xeon).", "r²SCAN+rVV10 relaxation of a molecule in VASP, with the learned potential PET-MAD choosing the steps, 3 runs (5 to 13 atoms): 88 to 440 s each on 8 vCPUs (AMD EPYC).", "r²SCAN+rVV10 single point of a molecule in VASP, after a rough start in RPBE, 3 runs (5 to 13 atoms): 100 to 241 s each on 8 vCPUs (AMD EPYC).", "relaxations with the learned potential PET-MAD and D3(BJ), 2 runs (129 to 134 atoms): 42 to 83 s each on 16 vCPUs (Intel Xeon).", "search for the step's paths with the learned potential PET-MAD and D3(BJ) (134 atoms): 2,035 s on 16 vCPUs (AMD EPYC).", "searches for saddles and their ends with a learned potential, and not DFT, 3 runs (134 atoms): 10 to 86 s each on one shared H100.", "turning groups about their bonds, with no energies: 3 s on 4 vCPUs (AMD EPYC).", "r²SCAN+rVV10 search for saddles and their ends in VASP, with the learned potential PET-MAD choosing the steps (134 atoms): 10,002 s on 32 vCPUs (Intel Xeon).", "rev-vdW-DF2 single point of a molecule in VASP, after a rough start in RPBE (5 atoms): 41 s on 8 vCPUs (AMD EPYC).", "RPBE single point of a molecule in VASP, after a rough start in RPBE (5 atoms): 22 s on 8 vCPUs (AMD EPYC).", "HSE06-D3(BJ) single point of a molecule in VASP, after a rough start in RPBE (5 atoms): 32 s on 8 vCPUs (AMD EPYC).", "rev-vdW-DF2 single point in VASP, after a rough start in RPBE, 4 runs (129 to 134 atoms): 506 to 664 s each on 16 vCPUs (AMD EPYC).", "RPBE single point in VASP, after a rough start in RPBE, 4 runs (129 to 134 atoms): 362 to 426 s each on 16 vCPUs (AMD EPYC, Intel Xeon).", "HSE06-D3(BJ) single point in VASP, after a rough start in RPBE, 4 runs (129 to 134 atoms): 1,140 to 2,099 s each on 32 vCPUs (AMD EPYC, Intel Xeon).", "r²SCAN+rVV10 force constants by finite differences in VASP, 4 runs (129 to 134 atoms): 7,059 to 17,449 s each on 32 vCPUs (AMD EPYC, Intel Xeon).", "r²SCAN+rVV10 force constants by finite differences in VASP (5 atoms): 853 s on 8 vCPUs (AMD EPYC)."]}